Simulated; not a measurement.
{"formula": "AuGe13Si17P", "space_group": "P1", "property": "Mössbauer parameters", "of": {"nucleus": "197Au"}, "method": {"name": "r²SCAN", "program": "dft", "known_error": "Those of linear gold(I) were 11 to 38% too small, and those of square-planar gold(III) up to 1.9 mm/s off, most of all where the measured one is near zero."}, "notes": ["Spin–orbit coupling is left out, which can move the gradients at and beside Au. In our tests it moved some heavy elements' by next to nothing, and Bi's in Bi₂Se₃ by over half.", "The line was fitted to shifts from −1.47 to +2.45 mm/s, so one outside that range may be further off."], "values": {"sites": {"Au": {"isomer_shift_mm_per_s": null, "quadrupole_splitting_mm_per_s": 5.76, "Vzz_1e21_V_per_m2": 54.2, "asymmetry": 0.1, "Vzz_axis": "at 62° to its shortest bond (to Si)"}}}, "structure": {"cell": {"a": 6.831, "b": 10.296, "c": 10.346, "alpha": 80.56, "beta": 83.83, "gamma": 70.84}, "sites": [["Au", "1a", 0.0034, 0.0049, -0.005], ["Ge", "1a", 0.3565, 0.8038, 0.344], ["Ge", "1a", 0.3635, 0.6721, 0.7182], ["Ge", "1a", 0.3692, 0.2925, 0.8546], ["Ge", "1a", 0.4917, 0.6893, 0.9284], ["Ge", "1a", 0.4893, 0.1863, 0.4257], ["Ge", "1a", 0.5046, 0.0543, 0.7997], ["Ge", "1a", 0.4922, 0.5622, 0.3017], ["Ge", "1a", 0.862, 0.3551, 0.6631], ["Ge", "1a", 0.8719, 0.6062, 0.9118], ["Ge", "1a", 0.8796, 0.9657, 0.793], ["Ge", "1a", 0.9882, 0.3609, 0.8744], ["Ge", "1a", 0.9936, 0.1164, 0.6134], ["Ge", "1a", 0.9911, 0.5029, 0.487], ["Si", "1a", 0.3542, 0.5514, 0.1014], ["Si", "1a", 0.3545, 0.1755, 0.2206], ["Si", "1a", 0.3652, 0.0419, 0.599], ["Si", "1a", 0.3649, 0.4213, 0.4762], ["Si", "1a", 0.4893, 0.434, 0.6765], ["Si", "1a", 0.4862, 0.3182, 0.0578], ["Si", "1a", 0.4931, 0.8148, 0.5462], ["Si", "1a", 0.4897, 0.9431, 0.1695], ["Si", "1a", 0.8508, 0.2307, 0.0569], ["Si", "1a", 0.8521, 0.87, 0.1596], ["Si", "1a", 0.8608, 0.7379, 0.5298], ["Si", "1a", 0.8637, 0.1113, 0.4085], ["Si", "1a", 0.8665, 0.4896, 0.2841], ["Si", "1a", 0.9814, 0.8818, 0.3591], ["Si", "1a", 0.9908, 0.7431, 0.729], ["Si", "1a", 0.9869, 0.6354, 0.1143], ["Si", "1a", 0.9865, 0.2574, 0.2429], ["P", "1a", 0.3767, 0.9224, 0.975]], "relaxed_in": "r²SCAN", "starting_structure": "a calculated one from the Open Quantum Materials Database"}, "ground_state": {"method": "r²SCAN", "program": "dft", "energy_above_hull_meV_per_atom": 57, "magnetic_order": "none"}, "notes_on_the_results": {"notes": ["The parameters are for atoms at rest. Velocities are for the γ ray of 77.3 keV. The splitting has the sign of eQVzz, for the ground level's tabulated quadrupole moment Q of +547 mb (Stone, IAEA, INDC(NDS)-0833, 2021).", "At Au the isomer shift comes out as +4.14 mm/s.", "By Löwdin's projections in the DFT code, Au's d orbitals hold 9.54 electrons, and dxy + dx²−y² − (dxz + dyz)/2 − dz² is +0.02, with z along the axis of Vzz. These counts move charge from anions to cations, so they compare only between sites with like neighbours, and to about 0.03 electron. A positive imbalance makes Vzz more positive, but uneven p orbitals, which aren't counted, often outweigh it.", "The isomer shift is against a source in Pt, from the density at the nucleus by a straight line that is fitted to the measured shifts of 12 sites. It misses those by nearly a fifth of their range, so the shift isn't given as a value."]}, "run_times": {"this_property": ["r²SCAN single point with electric field gradients (32 atoms, 160 k-points): 80 s on 16 vCPUs (Intel Xeon).", "r²SCAN single point with electric field gradients on a coarser k-mesh as a check (32 atoms, 84 k-points): 6.9 min on 4 vCPUs (Intel Xeon).", "r²SCAN single point (32 atoms, 160 k-points): 3.3 min on 16 vCPUs (Intel Xeon).", "Together these used 1.7 vCPU-hours."]}}